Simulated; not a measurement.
{"formula": "C6H18B10O2", "space_group": "P-1", "property": "band gap", "method": {"name": "HSE06, without phonons or spin–orbit coupling, but for the values that name the coupling", "program": "dft", "known_error": "In our tests on crystals of molecules or rare-gas atoms, HSE06's gap was 2 to 4.6 eV narrower than our G₀W₀'s and 3.8 narrower than one measured band gap, though 0.3 above one edge of absorption."}, "notes": ["HSE06's band edges were sought on its k-mesh, at points where the ground state's bands lie at or near their edges, and where its own levels pointed to a narrower gap. So a place that symmetry doesn't fix is usually taken from those bands, and is only rough.", "Coordinates of k are in the reciprocal axes of the conventional cell."], "structure": {"cell": {"a": 7.04, "b": 7.424, "c": 11.699, "alpha": 84.46, "beta": 87.66, "gamma": 89.17}, "sites": [["C", "2i", 0.0276, 0.1887, 0.3685], ["C", "2i", 0.096, 0.6667, 0.6916], ["C", "2i", 0.2643, 0.9916, 0.0889], ["C", "2i", 0.3288, 0.6726, 0.6615], ["C", "2i", 0.376, 0.8793, 0.1761], ["C", "2i", 0.4049, 0.8208, 0.5751], ["H", "2i", 0.0455, 0.2138, 0.4577], ["H", "2i", 0.0328, 0.9452, 0.634], ["H", "2i", 0.0841, 0.3554, 0.1209], ["H", "2i", 0.0675, 0.2472, 0.909], ["H", "2i", 0.1331, 0.5837, 0.31], ["H", "2i", 0.167, 0.1876, 0.3245], ["H", "2i", 0.134, 0.0408, 0.1289], ["H", "2i", 0.1694, 0.5255, 0.5108], ["H", "2i", 0.2327, 0.9155, 0.017], ["H", "2i", 0.2216, 0.1682, 0.6699], ["H", "2i", 0.2448, 0.8868, 0.8072], ["H", "2i", 0.3064, 0.5503, 0.9869], ["H", "2i", 0.3139, 0.8441, 0.5018], ["H", "2i", 0.3495, 0.1083, 0.055], ["H", "2i", 0.4226, 0.9455, 0.6151], ["H", "2i", 0.3997, 0.3362, 0.2089], ["H", "2i", 0.4486, 0.5627, 0.3988], ["H", "2i", 0.4562, 0.2218, 0.458], ["B", "2i", 0.0213, 0.449, 0.7181], ["B", "2i", 0.051, 0.5859, 0.8316], ["B", "2i", 0.1375, 0.3606, 0.8428], ["B", "2i", 0.1978, 0.5081, 0.6099], ["B", "2i", 0.228, 0.313, 0.7044], ["B", "2i", 0.2436, 0.7311, 0.793], ["B", "2i", 0.2762, 0.5372, 0.8891], ["B", "2i", 0.3872, 0.3663, 0.811], ["B", "2i", 0.4227, 0.4594, 0.6662], ["B", "2i", 0.451, 0.5982, 0.7791], ["O", "2i", 0.3707, 0.8981, 0.2781], ["O", "2i", 0.4872, 0.7577, 0.1275]], "relaxed_in": "r²SCAN+rVV10", "starting_structure": "a measured one from the Crystallography Open Database"}, "values": {"band_gap_eV": 6.68, "gap_type": "direct", "valence_top_at": "near k = (0.36, 0.19, 0.53)", "conduction_bottom_at": "near k = (0.36, 0.19, 0.53)", "least_direct_gap_eV": 6.68, "band_gap_with_spin_orbit_eV": 6.68}, "ground_state": {"method": "r²SCAN+rVV10", "program": "dft", "energy_above_hull_meV_per_atom": 174, "band_gap_eV": 5.42, "magnetic_order": "none"}, "notes_on_the_results": {"notes": ["The valence bands are as high at the zone-boundary point k = (0.5, 0, 0.5), to within 0.01 eV.", "Spin–orbit coupling doesn't change the gap in r²SCAN on this structure, and so is taken not to change HSE06's.", "The remaining notes are on the crystal's structure and ground state.", "Its volume ends 9% smaller than in the measured structure from which it began. The calculation leaves out thermal and zero-point expansion."]}, "run_times": {"this_property": ["HSE06 single point with band energies (72 atoms, 12 k-points, bands at 8 k-points): 17 s on 32 vCPUs (AMD EPYC).", "r²SCAN single point, 2 runs (72 atoms): 15 s (18 k-points) and 33 s (72 k-points) on 16 vCPUs (Intel Xeon).", "r²SCAN single point with band energies, 3 runs (72 atoms, 18 k-points): from 32 s (bands at 53 k-points) to 44 s (bands at 96 k-points) on 16 vCPUs (Intel Xeon), summing to 1.9 min.", "r²SCAN+SOC single point with band energies (72 atoms, 18 k-points, with a search for the band edges over many further k-points): 36 s on 16 vCPUs (Intel Xeon).", "Together these used 62 vCPU-minutes.", "Of these, the runs added for a study of the band edges with spin–orbit coupling (methods run: r²SCAN, r²SCAN+SOC) used 53 vCPU-minutes.", "A calculation may also rest on runs that weren't added for it."]}}